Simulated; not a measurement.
{"formula": "Ba4Sb3", "space_group": "I-43d", "property": "plasma frequency and Fermi velocity", "method": {"name": "r²SCAN+rVV10", "program": "The DFT code and BoltzTraP2 26.3.1", "known_error": "In our tests on 28 metals, its plasma frequencies missed the measured ones by 13% in the median and were mostly too high, most of all in the magnets Fe and FeSn, at 1.7 and 2.6 times the measured."}, "notes": ["BoltzTraP2 interpolated the bands from 120 irreducible k-points. The sums over the Fermi surface are at 300 K, without spin–orbit coupling. The plasma frequency is Drude's, unscreened. All electrons are taken to have one mean free path λ, which isn't calculated. Correlations that make electrons heavier are left out."], "caution": "The crystal's structure or ground state is in some doubt; see the notes after the results.", "structure": {"cell": {"a": 10.444}, "sites": [["Ba", "16c", 0.0736, 0.0736, 0.0736], ["Sb", "12a", 0.375, 0, 0.25]], "relaxed_in": "r²SCAN+rVV10", "starting_structure": "a calculated one, made by putting other elements into a structure from the Materials Project or the Crystallography Open Database and relaxing it with the learned potential PET-OMat"}, "values": {"plasma_frequency_eV": 1.55, "rms_fermi_velocity_1e5_m_per_s": 1.77, "resistivity_times_mean_free_path_1e-16_ohm_m2": 42.9}, "ground_state": {"method": "r²SCAN+rVV10", "program": "dft", "energy_above_hull_meV_per_atom": 31, "magnetic_order": "none"}, "notes_on_the_results": {"notes": ["On their own k-mesh, these sums have 1.20 states per eV and atom at the Fermi level.", "The remaining notes are on the crystal's structure and ground state.", "Spin–orbit coupling takes the ground state's density of states at the Fermi level from 1.10 to 0.75 per eV per atom. So large a change may come from a sharp peak, and is then unreliable."]}, "run_times": {"this_property": ["r²SCAN+rVV10 single point with band energies, 5 runs (14 atoms, 5×5×5 k-mesh): from 9 s (bands at 10 k-points) to 81 s (bands at 320 k-points) on 16 vCPUs, summing to 3.1 min.", "BoltzTraP2, band interpolation and Boltzmann transport, 3 runs (14 atoms, 7 bands): from 3 s (10 irreducible k-points) to 5 s (120 irreducible k-points) on 4 vCPUs (AMD EPYC), summing to 11 s.", "Together these used 51 vCPU-minutes."]}}